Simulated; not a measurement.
{"formula": "BaCu2", "space_group": "I4_1/amd", "property": "electric field gradients and quadrupole couplings", "method": {"name": "r²SCAN", "program": "dft", "known_error": "In our tests on 74 crystals, 83 quadrupole couplings of various elements lay typically 10% from the measured ones, and within 25% four times in five, though small ones can be far off."}, "notes": ["The gradients are for atoms at rest. Vzz is the tensor's principal value of largest size. A coupling is the size of eQVzz/h, for the isotope's tabulated quadrupole moment Q (Stone, IAEA, INDC(NDS)-0833, 2021)."], "caution": "Some of these results are doubtful; see the notes after them.", "structure": {"origin_choice": 2, "cell": {"a": 4.427, "c": 14.946}, "sites": [["Ba", "4a", 0, 0.75, 0.125], ["Cu", "8e", 0, 0.25, 0.2918]], "relaxed_in": "r²SCAN", "starting_structure": "a calculated one from the Alexandria database"}, "values": {"sites": {"Ba": {"Vzz_1e21_V_per_m2": 5.68, "asymmetry": 0.0, "isotope": "137Ba", "quadrupole_coupling_size_MHz": 32.4, "highest_NQR_line_MHz": 16.2}, "Cu": {"Vzz_1e21_V_per_m2": 5.28, "asymmetry": 0.01, "Vzz_axis": "at right angles to c", "isotope": "63Cu", "quadrupole_coupling_size_MHz": 28.1, "highest_NQR_line_MHz": 14.0}}}, "ground_state": {"method": "r²SCAN", "program": "dft", "energy_above_hull_meV_per_atom": 44, "magnetic_order": "none"}, "notes_on_the_results": {"notes": ["Among the atoms of Cu, Vzz lies along 2 different directions.", "By Löwdin's projections, Cu's d orbitals hold 9.80 electrons, and dxy + dx²−y² − (dxz + dyz)/2 − dz² is −0.01, with z along the axis of Vzz. These counts move charge from anions to cations, so they compare only between sites with like neighbours, and to about 0.03 electron. A positive imbalance makes Vzz more positive, but uneven p orbitals, which aren't counted, often outweigh it.", "At Ba, a coarser mesh of k-points may change the gradient by up to a quarter, or by 0.04 × 10²¹ V/m² where it is small."]}, "run_times": {"this_property": ["r²SCAN single point with electric field gradients (6 atoms, 2,700 k-points): 15 s on 16 vCPUs (Intel Xeon).", "r²SCAN single point with electric field gradients (6 atoms, 1,200 k-points): 39 s on 4 vCPUs (Intel Xeon).", "r²SCAN single point (6 atoms, 576 k-points): 21 s on 4 vCPUs (Intel Xeon).", "Together these used 8.0 vCPU-minutes."]}}